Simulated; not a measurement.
{"formula": "Sb2F7", "space_group": "P2_1/m", "property": "doping limits", "method": {"name": "r²SCAN+rVV10 supercells of the charged native defects, at one k-point, corrected for their size, and set against HSE06's band edges", "program": "VASP 6.6.1, with our DFT code for the band edges and the permittivity, and pydefect 0.10.1 for the correction", "known_error": "Where two crystals' limits differed by 0.75 eV or more, the one with the lower value had reached the higher measured carrier density in 26 of 26 p-type pairs, mostly against three oxides, and 36 of 47 n-type ones, and in wide gaps the limits can be too hopeful by 0.7 eV or more."}, "notes": ["A limit is the Fermi level at which the first of these native defects costs nothing, and says nothing of whether a dopant dissolves or is shallow. The growth may be as rich in F as the element is at 0 K, and isn't limited by the hot gas.", "The remaining notes are on the crystal's structure and ground state.", "The gap of a halide in r²SCAN+rVV10 is typically 25 to 35% too narrow, by our tests."], "values": {"host_band_gap_eV": 5.35, "p_type_limit_above_valence_band_eV": null, "n_type_limit_below_conduction_band_eV": null, "growth_for_these_limits": "the best for each doping"}, "structure": {"cell": {"a": 4.664, "b": 10.726, "c": 10.687, "beta": 95.44}, "sites": [["Sb", "2e", 0.0788, 0.25, 0.4776], ["Sb", "2e", 0.6478, 0.25, 0.0795], ["Sb", "4f", 0.3055, 0.5608, 0.2274], ["F", "2e", 0.3424, 0.25, 0.624], ["F", "2e", 0.3667, 0.25, 0.935], ["F", "2e", 0.8087, 0.25, 0.3344], ["F", "2e", 0.8511, 0.25, 0.7868], ["F", "4f", 0.0905, 0.0091, 0.7829], ["F", "4f", 0.1367, 0.6246, 0.4476], ["F", "4f", 0.2434, 0.5803, 0.0414], ["F", "4f", 0.2955, 0.1241, 0.4062], ["F", "4f", 0.367, 0.129, 0.1512]], "relaxed_in": "r²SCAN+rVV10", "starting_structure": "a calculated one from the Materials Project"}, "ground_state": {"method": "r²SCAN+rVV10", "program": "our DFT code", "energy_above_hull_meV_per_atom": 0, "magnetic_order": "none"}, "notes_on_the_results": {"notes": ["The limits are from vacancies of Sb and F; the vacancy of a whole SbF₆ group; interstitial Sb and F; the antisites Sb on F and F on Sb. Of the sites of F, only three were calculated. Net charges are in brackets, with any spin. The elements' usual charges are no guide here, so each is taken with its electrons paired at growing charges of both signs, up to one that is too great for it, and beyond 4 only as far as its ions' full charges lead. Unpaired electrons are tried where one of those states has a level for them. A listed state needn't be the defect's stable one anywhere in the gap, and at a high charge may include carriers that the host traps beside it. A defect that rebuilds its bonds in a way that wasn't calculated may cost less, which would make a limit too hopeful. No group was calculated as an interstitial. The supercell has 108 atoms, and its images lie 10.7 Å apart. There, at one mean-value k-point, away from Γ, VASP relaxed 183 defect structures with PBEsol, and then, with r²SCAN+rVV10, each defect's best at each charge that it held. A relaxation stops, often at its first step in the second functional, once it is predicted to gain under 4 meV more in the first or 8 meV in the second, and that gain is counted. One that runs out of steps may have up to 50 meV left. The size correction (after Kumagai and Oba) uses a static permittivity of 5 to 45 by axis.", "Aligned by the mean electrostatic potential, HSE06's valence-band top lies 0.54 eV below r²SCAN+rVV10's, and its conduction-band bottom 0.46 eV above r²SCAN+rVV10's, whose gap is 4.35 eV with the supercell's settings. These values leave out spin–orbit coupling, which hardly changes the ground state's gap. HSE06 can make a gap this wide too narrow, and both limits too hopeful. In our tests the limits were up to 0.7 eV too hopeful in main-group oxides and nitrides, and the gaps fell shortest in salts, while those of titanates and a tantalate were about right. The chemical potentials are bounded by the crystal's competing phases, calculated in our DFT code with r²SCAN+rVV10 at 0 K. Any lower form of its own formula is ignored.", "p-type limit: not settled, since the whole cell rearranged around the F vacancy (3+), one form of interstitial Sb (5+) and Sb on F (6+), which might pin first. The structures that did settle put it at 1.48 eV or more, counted from the valence-band top into the gap. With the Fermi level at that value, interstitial Sb (3+) and the F vacancy (+) cost nothing. This is with chemical potentials, counted from the elements at 0 K, of −3.10 eV for Sb and −2.36 eV for F, in equilibrium with solid Sb₁₁F₄₃ from the Materials Project.", "In that growth, with the Fermi level at the valence-band top, the formation energies, in the order in which the donors would pin it, are −4.44 eV for interstitial Sb (3+), −1.48 eV for the F vacancy (+), −6.99 eV for interstitial Sb (5+), −4.12 eV for interstitial F (3+), −1.35 eV for interstitial F (+), −5.18 eV for Sb on F (4+), −3.81 eV for the SbF₆ vacancy (3+), −2.27 eV for interstitial F (2+, spin 1/2), −4.34 eV for interstitial Sb (4+, spin 1/2), −0.88 eV for the SbF₆ vacancy (+), −1.48 eV for the SbF₆ vacancy (2+, spin 1/2), −1.73 eV for Sb on F (3+, spin 1/2), −0.57 eV for interstitial Sb (2+, spin 1/2), −0.07 eV for the Sb vacancy (2+, spin 1/2), 0.00 eV for Sb on F (2+), 0.40 eV for interstitial Sb (+) and 0.99 eV for the Sb vacancy (+). Where a defect costs more at a greater charge, by these energies it never takes that charge with the Fermi level in the gap. For a lower form of the Sb vacancy (+), the Sb vacancy (3+), F on Sb (2+) and F on Sb (4+) there is only a rough estimate from PBEsol, by which each would pin the Fermi level later. Interstitial Sb (3+) has 5 F at 2.00 to 2.36 Å, and one Sb atom has moved 1.1 Å away from it.", "n-type limit: not settled, since the whole cell rearranged around the SbF₆ vacancy (3−), the SbF₆ vacancy (4−) and F on Sb (6−), which might pin first. The structures that did settle put it at 2.12 eV or more, counted from the conduction-band bottom into the gap. With the Fermi level at that value, the Sb vacancy (5−) costs nothing. This is with chemical potentials, counted from the elements at 0 K, of −2.21 eV for Sb and −2.61 eV for F, in equilibrium with solid SbF₃ from the Materials Project.", "In that growth, with the Fermi level at the conduction-band bottom, the formation energies, in the order in which the acceptors would pin it, are −10.58 eV for the Sb vacancy (5−), −6.08 eV for the F vacancy (3−), −6.01 eV for the Sb vacancy (3−), −5.49 eV for interstitial F (3−), −1.76 eV for the F vacancy (−), −1.52 eV for interstitial F (−), −3.95 eV for interstitial Sb (3−), −3.40 eV for F on Sb (3−, spin 1/2), −2.07 eV for the Sb vacancy (2−, spin 1/2), −0.88 eV for F on Sb (2−), −0.85 eV for interstitial Sb (2−, spin 1/2), −0.15 eV for the SbF₆ vacancy (−), 0.44 eV for interstitial Sb (−), 0.96 eV for Sb on F (2−), 0.52 eV for the Sb vacancy (−), 1.48 eV for F on Sb (−, spin 1/2) and 3.36 eV for Sb on F (−, spin 1/2). For a lower form of interstitial Sb (−), Sb on F (4−), Sb on F (3−), Sb on F (5−) and F on Sb (4−) there is only a rough estimate from PBEsol, by which each would pin the Fermi level later. Around the Sb vacancy (5−), one F atom nearby moves 1.2 Å away from the site, and then has 2 Sb at 2.00 to 2.43 Å and 1 F at 2.42 Å, while 8 other F atoms move 0.7 to 1.0 Å, and 4 atoms have between them formed 2 F–Sb bonds of 2.00 to 2.22 Å.", "The Sb vacancy (4−), the F vacancy (2−), the SbF₆ vacancy (2−) and interstitial F (2−) are left out, since each doesn't hold that charge here, and gives electrons to the conduction band or to distant atoms. Whether a defect holds a charge was tested only in PBEsol or r²SCAN, so a state that is left out might be held with the Fermi level between r²SCAN's band edge and HSE06's. One of the runs for each of the Sb vacancy (5−), F on Sb (4−) and F on Sb (6−) gave no usable energy, so a cheaper form may have been missed."]}, "run_times": {"this_property": ["Our DFT code, r²SCAN single point, 2 runs (36 atoms): 13 s (20 k-points) and 61 s (72 k-points) on 4 vCPUs.", "Our DFT code, r²SCAN single point with band energies (36 atoms, 20 k-points, bands at 75 k-points): 3 s on one H100 GPU.", "Our DFT code, r²SCAN single point with band energies, 2 runs (36 atoms): 31 s (20 k-points, bands at 10 k-points) and 81 s (48 k-points, bands at 4 k-points) on 4 vCPUs.", "Our DFT code, HSE06 single point (36 atoms, 12 k-points): 99 s on 16 vCPUs (AMD EPYC).", "Our DFT code, r²SCAN DFPT Γ-point phonons, permittivity and Born charges with their ground state (36 atoms, 20 k-points, further k-points of its own for the field's response): 93 s on 16 vCPUs (AMD EPYC).", "pydefect, finite-size charge corrections, 213 runs: 2 to 7 s each on 4 vCPUs, summing to 12 min.", "Our DFT code, r²SCAN DFPT permittivity and Born charges with their ground state (36 atoms, 20 k-points, further k-points of its own for the field's response): 22 s on 16 vCPUs (AMD EPYC).", "Our DFT code, RPA@r²SCAN dielectric matrix at one q-point with its ground state (36 atoms, 2 k-points, 2,220 empty bands, 100 eV screening cutoff): 91 s on 16 vCPUs (AMD EPYC).", "Our DFT code, DD-RSH-CAM single point (36 atoms, 12 k-points): 2.2 min on 16 vCPUs (AMD EPYC).", "Its runs, timed or not, include those on the perfect crystal, and any on an element, but not those behind its hull of competing phases."]}}